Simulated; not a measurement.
{"title": "ClF₃ breaking its Cl–F bond, on bare hexagonal La₂O₃(0001)", "sort": "an etchant's dissociation", "process": "chemical etching, by neutral molecules or atoms in a vacuum, with no ions, light or solvent", "equation": "the surface + ClF₃(g) → ClF₂ (on 3 La) + F (on 3 La), with the surface's La55–O82, La57–O84, La60–O87 and O68–O82 formed, and La79–O82 parted", "notation": "A star marks an atom that is bound to the rest of the solid, a dot a dangling bond, and (g) one molecule or atom in the gas.", "surface": "bare hexagonal La₂O₃(0001).", "molecules": ["ClF₃, chlorine trifluoride"], "series": [{"series": "A molecule breaks one of its bonds on a bare surface (the surface: bare hexagonal La₂O₃(0001))", "what_changes": "the etchant", "here": "ClF₃"}, {"series": "A molecule breaks one of its bonds on a bare surface (the etchant: ClF₃)", "what_changes": "the surface and its site", "here": "bare hexagonal La₂O₃(0001)"}], "method": {"slab": "The slab was cut from the bulk crystal, with 2 layers of five planes, of which the lowest is held. Its back is bare and relaxed. For this record DFT relaxed all but the 45 held atoms of the slab's 90 (La₃₆O₅₄), in a periodic cell of 11.79 by 11.79 Å at 120° (1.20 nm²) that is 27.5 Å high. The cell's sides and the held atoms' places were set beforehand, with our DFT code, another plane-wave PAW code.", "dft": "Plane-wave PAW DFT in VASP 6.6.1, with a cutoff of 500 eV, the Γ point alone, Gaussian smearing of 0.01 eV and a dipole correction. Each gas is one molecule in a box, at the same cutoff. The PAW datasets are VASP's Cl_h, F_GW_new, La_GW and O_GW_new, whose projectors are applied in real space on slabs. Structures were converged on r²SCAN+rVV10's own forces, to 0.03 eV/Å unless a doubt says otherwise, by our optimiser, in which a learned potential only chooses the next point. Each energy is then a single point from a fresh start, with its total moment held at a whole number. Where a closed shell on a slab had orbitals that polarise easily, or a narrow gap, a start with opposed moments was tried too, and a triplet if that won, if the gap was narrow or, in r²SCAN+rVV10, if one atom had filled and empty levels close together. A molecule with a small gap was tried at other total moments. Other methods began from r²SCAN+rVV10's moments, and on a slab kept an open shell's total. The lowest state is given, and that search can miss a lower one. The values in HSE06-D3(BJ), rev-vdW-DF2 and RPBE are such single points on r²SCAN+rVV10's structures, and not those methods' own minima or saddles. RPBE has no dispersion term, so can put a state that dispersion binds, as it does a large adsorbed molecule, far too high. Short launches in RPBE start each run, seed its spins, and print the charges of r²SCAN+rVV10's orbitals, which they then hold still. Their energies and forces, of which VASP can warn, aren't used. HSE06's exact exchange is on VASP's coarser grid (PRECFOCK = Fast), which by an estimate puts about 1% of such cases off by 0.02 to 0.05 eV, or over 10% of a small value.", "search": "Paths were searched with the potential PET-MAD (PET-MAD-S 1.6, learned from r²SCAN without spin), with D3(BJ) added. From 2 choices of reacting atoms it relaxed 240 poses with the bonds half made, tried to climb from 48 of them to saddles, and drove the bonds from 30 other starts, and found 30 paths, repeats included. One of the lowest paths was then tried in DFT. A path, or another reaction altogether, may exist. Beside those counts, a second search from 37 new starts, with another learned potential, offered DFT no further path. The lowest product was sought from poses of the whole gas, and then by 197 relaxations in another learned potential, with the fragments set down at random sites or as in like cases' products. DFT relaxed 2 of the forms that those searches gave. The times that are listed leave out those searches' runs on the potentials.", "zero_point_terms": "They are harmonic, from the vibrations of 13 atoms at and around the reacting bonds, with all the others held. DFT's are from central differences of 0.03 Å, which soften the turning of an X–H, so that a free H₂'s or HF's reads up to about 200i cm⁻¹. "}, "known_errors": ["This sort of step hasn't been checked against measurements. Where 17 saddles from the same search were set against experiments, mostly for small molecules on silicon and metals, r²SCAN+rVV10's energy from the gas was off by 0.38 eV on average (70% of their mean size), and too low in 16. These checks, and any counts of repeated searches, are from calculations in our DFT code, another code. The quickest 26 of 28 steps that were searched afresh in both codes had the same sort of outcome, though in one a search found only a part of the path. Their r²SCAN+rVV10 barriers and other energies differed by a mean 0.018 eV (under 2%), and by at most 0.05 eV but for two reaction energies (0.13 and 0.28 eV), whose searches probably found different products. The other 2 weren't compared.", "In a random 44 steps with a whole barrier, a harder search from another seed moved that by a mean 0.04 eV (3%), and lowered no highest saddle by over 0.05 eV, but in two it found only a barrier 0.3 or 0.5 eV (5 or 48%) higher. Of eight with a partial or stray path, it lowered one by 1.05 eV (75% of those barriers' mean). Of 11 with no barrier, it gave a saddle in one. ", "Energies are electronic ones, extrapolated to no smearing, with no zero-point, thermal or entropy terms and no spin–orbit coupling. They hold for this slab and coverage, and the slab's size wasn't varied for this case."], "doubts": ["Some of these results are doubtful; see the notes after them."], "reacting_bonds": {"mechanism_searched": "One Cl–F bond parts. The halves were drawn towards open atoms of the surface, but are free to end anywhere, or to part further.", "where_the_product's_search_began": "with F drawn to La and Cl to O", "bonds_to_break": ["F93–Cl91"], "pairs_that_the_search_drew_together": ["La73–F93", "O82–Cl91"]}, "outcome": "No path for this step was found, so the barrier is unknown. The search ended thus: “A self-consistent calculation didn't converge.” The product is the lowest that a separate search with the potential found, relaxed by DFT. That was the first search's, and one with just the named bonds changed was then found. The lowest product found with no other bond of the gas parted, no halogen in an anion's site and no new bond between anions is ClF₂ (on 2 La and 1 O) + F (on 3 La).", "values": [{"quantity": "barrier", "definition": "No path was found.", "eV": null}, {"quantity": "reaction energy, with further reactions", "definition": "The energy of the surface after the step less that of the reactants apart. It's negative where the step releases energy. It isn't that of the equation as written, since other bonds have changed too (in the surface after the step, O68–O82 formed).", "eV": {"r²SCAN+rVV10": -4.51, "HSE06-D3(BJ)": -4.55, "rev-vdW-DF2": -4.11, "RPBE": -3.1}, "agreement": "The slab's 3 methods with dispersion agree on the sign, and span 0.44 eV, or 10% of r²SCAN+rVV10's value. RPBE, without dispersion, has the same sign as r²SCAN+rVV10.", "zero_point_term_to_add_eV": {"r²SCAN+rVV10": 0.04}}, {"quantity": "reaction energy to the lowest product found, with no further reaction", "definition": "The energy of the same bond's splitting, to the lowest product of a separate search over sites and conformers, which a learned potential proposed and DFT relaxed. No path to that product was calculated. This case's series take this value. In it Cl91 is bonded to O82, F92, F94 and La74; F93 is bonded to La76, La73 and La75. The lowest product also has La58–O85 and La60–O87 formed, which its energy includes. The first search's own product is lower, but has reacted further.", "eV": {"r²SCAN+rVV10": -3.42, "HSE06-D3(BJ)": -3.41, "rev-vdW-DF2": -3.07, "RPBE": -2.33}, "agreement": "The slab's 3 methods with dispersion agree on the sign, and span 0.35 eV, or 10% of r²SCAN+rVV10's value. RPBE, without dispersion, has the same sign as r²SCAN+rVV10."}], "states": {"about": "All of these are r²SCAN+rVV10's, unless a key names another method. An atom's number is its place in the cell, and a bonded neighbour is any atom within about 1.3 times the sum of the covalent radii, which at a saddle can be a mere contact. Energies count from the surface before the step, with any arriving gas far away. A slab's gap and edges are those of the whole thin slab at its k-points, surface states and underside included, so they aren't the material's own. Where a molecule has no bound empty level, its LUMO is a state of its box. The dipole is the whole cell's, and is positive where its positive end is on top. Bader's charges are from VASP's smooth valence density, in basins that critic2 found, and in tests lay up to 0.23 e from those of our DFT code (about 6% of Si's, and 10% of H's). ", "in_order": [{"state": "the surface before the step", "is": "a minimum", "bonded_neighbours_Å": {"La73": "O84 2.35, O82 2.35, O85 2.35, O64 2.72, O68 2.72, O67 2.72", "O82": "La73 2.35, La79 2.35, La74 2.35"}, "bader_charges_e": {"La73": 2.08, "O82": -1.37}, "gap_eV": {"r²SCAN+rVV10": 4.46, "HSE06-D3(BJ)": 5.38}, "band_edges_from_the_vacuum_eV": {"r²SCAN+rVV10": {"highest_filled": -5.8, "lowest_empty": -1.34}, "HSE06-D3(BJ)": {"highest_filled": -6.45, "lowest_empty": -1.07}}, "dipole_e_Å": 0.01}, {"state": "the arriving gas", "is": "a molecule of ClF₃", "lengths_Å": {"F93–Cl91": 1.61}, "bonded_neighbours_Å": {"Cl91": "F93 1.61, F92 1.72, F94 1.72", "F93": "Cl91 1.61"}, "bader_charges_e": {"Cl91": 1.3, "F93": -0.36}, "homo_lumo_gap_eV": {"r²SCAN+rVV10": 3.45, "HSE06-D3(BJ)": 5.15}}, {"state": "the surface after the step", "is": "a minimum", "energy_eV": -4.51, "lengths_Å": {"F93–Cl91": 4.46, "La73–F93": 2.38, "O82–Cl91": 3.45}, "bonded_neighbours_Å": {"La73": "O85 2.29, O84 2.30, O67 2.45, O82 2.45, F93 2.38, F94 2.74, Cl91 3.04", "O82": "O68 1.49, La73 2.45, La74 2.48, La55 2.58", "Cl91": "F94 1.81, F92 1.93, La73 3.04, La79 3.06", "F93": "La73 2.38, La75 2.47, La76 2.77"}, "bader_charges_e": {"La73": 2.14, "O82": -0.76, "Cl91": 0.28, "F93": -0.81, "sum over the atoms from the gas": -1.69}, "gap_eV": {"r²SCAN+rVV10": 1.9, "HSE06-D3(BJ)": 3.08}, "band_edges_from_the_vacuum_eV": {"r²SCAN+rVV10": {"highest_filled": -5.91, "lowest_empty": -4.02}, "HSE06-D3(BJ)": {"highest_filled": -6.53, "lowest_empty": -3.45}}, "dipole_e_Å": -0.19, "other_bonds_since_the_reactants": "La55–O82, La57–O84, La60–O87, O68–O82, La73–Cl91, La73–F94, La74–F92, La75–F93 and 3 more formed, and O64–La73, O68–La73 and La79–O82 parted"}]}, "structures": {"about": "Positions in Å of the reacting groups and the atoms that hold them, with the vacuum along +z. The minima and saddles are r²SCAN+rVV10's. The slab is periodic in its plane, so two bonded atoms may be printed a cell apart.", "the surface before the step": "La55 0.00 2.27 12.68; O64 0.00 0.00 14.16; O67 3.92 -0.01 14.16; O68 1.96 3.40 14.16; La73 1.96 1.13 15.66; La74 0.00 4.53 15.66; La75 3.92 -2.27 15.66; La76 5.89 1.13 15.66; La79 -1.97 1.13 15.66; O82 -0.01 2.26 16.26; O84 1.96 -1.14 16.27; O85 3.92 2.27 16.26", "the surface after the step": "La55 -0.04 2.24 12.71; O64 -0.36 0.05 14.17; O67 3.95 0.33 14.21; O68 2.03 3.56 14.12; La73 2.38 0.84 16.03; La74 -0.04 4.68 15.76; La75 4.02 -2.36 15.62; La76 5.87 1.14 15.75; La79 -2.11 1.07 15.63; O82 1.16 2.67 14.95; O84 1.95 -1.33 15.39; O85 4.02 2.39 16.44; Cl91 -0.02 1.24 17.85; F92 -0.97 2.85 17.38; F93 4.06 -0.42 17.15; F94 0.89 -0.32 18.02"}, "notes_on_the_results": {"doubts": ["By the surface after the step, O68–O82 formed too. The search didn't ask for that, and the energies include it."]}, "run_times": ["search for the step's paths with the learned potential PET-MAD and D3(BJ), 2 runs (94 atoms): 565 to 2,690 s each on 16 vCPUs (AMD EPYC, Intel Xeon).", "starts for a second search with the learned potential PET-MAD and D3(BJ), 2 runs (94 atoms): 317 to 396 s each on 8 vCPUs (AMD EPYC).", "searches for saddles and their ends with a learned potential, and not DFT, 2 runs (94 atoms): 125 to 174 s each on one shared H100.", "r²SCAN+rVV10 relaxation in VASP, with the learned potential PET-MAD choosing the steps, 4 runs (90 to 94 atoms): 772 to 6,063 s each on 32 vCPUs (AMD EPYC, Intel Xeon).", "r²SCAN+rVV10 single point in VASP, after a rough start in RPBE, 3 runs (90 to 94 atoms): 615 to 1,599 s each on 32 vCPUs (AMD EPYC, Intel Xeon).", "r²SCAN+rVV10 relaxation of a molecule in VASP, with the learned potential PET-MAD choosing the steps (4 atoms): 225 s on 8 vCPUs (Intel Xeon).", "r²SCAN+rVV10 single point of a molecule in VASP, after a rough start in RPBE (4 atoms): 160 s on 8 vCPUs (AMD EPYC).", "r²SCAN+rVV10 search for saddles and their ends in VASP, with the learned potential PET-MAD choosing the steps, 2 runs (94 atoms): 6,751 to 7,211 s each on 32 vCPUs (AMD EPYC, Intel Xeon).", "search for the lowest product with the learned potential PET-MAD and D3(BJ) (94 atoms): 480 s on 16 vCPUs (AMD EPYC).", "rev-vdW-DF2 single point in VASP, after a rough start in RPBE, 3 runs (90 to 94 atoms): 650 to 805 s each on 16 vCPUs (AMD EPYC, Intel Xeon).", "RPBE single point in VASP, after a rough start in RPBE, 3 runs (90 to 94 atoms): 734 to 1,086 s each on 16 vCPUs (AMD EPYC).", "HSE06-D3(BJ) single point in VASP, after a rough start in RPBE, 3 runs (90 to 94 atoms): 943 to 2,191 s each on 32 vCPUs (AMD EPYC, Intel Xeon).", "rev-vdW-DF2 single point of a molecule in VASP, after a rough start in RPBE (4 atoms): 90 s on 8 vCPUs (AMD EPYC).", "RPBE single point of a molecule in VASP, after a rough start in RPBE (4 atoms): 54 s on 8 vCPUs (AMD EPYC).", "HSE06-D3(BJ) single point of a molecule in VASP, after a rough start in RPBE (4 atoms): 32 s on 8 vCPUs (AMD EPYC).", "r²SCAN+rVV10 force constants by finite differences in VASP, 2 runs (90 to 94 atoms): 11,502 to 14,905 s each on 32 vCPUs (AMD EPYC).", "r²SCAN+rVV10 force constants by finite differences in VASP (4 atoms): 661 s on 8 vCPUs (AMD EPYC)."]}